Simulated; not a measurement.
{"formula": "Ag2GaGeSe4", "space_group": "I-4", "property": "relaxed structure and formation energy", "method": {"name": "r²SCAN+rVV10", "program": "dft"}, "notes": ["A learned potential took the relaxation's first steps, and DFT finished it. No distortion of lower symmetry was looked for, except any that an order of spins or orbitals brings, so the crystal may be unstable against one.", "The hull is built from a list of measured and predicted phases of these elements, in the same method. Most of those were relaxed by a learned potential and then loosely by DFT, which in a few left the potential's cell as it was.", "In our tests the cohesive energies of 22 transition metals missed by 0.4 eV per atom on average, and a compound carries its elements' errors in proportion.", "The states at the Fermi level are averaged over about 0.1 eV.", "A label such as Ag1 counts that element's sites, in the structure's order.", "Our list of phases has no other structure of this formula, so none was compared."], "values": {"formation_energy_eV_per_atom": -0.279, "energy_above_hull_meV_per_atom": 104, "cohesive_energy_eV_per_atom": 3.31, "band_gap_eV": 0.0, "states_at_fermi_level_per_eV_per_atom": 0.51, "unenhanced_sommerfeld_coefficient_mJ_per_K2_per_mol_of_atoms": 1.19, "density_g_per_cm3": 5.47, "volume_Å3_per_atom": 25.55, "magnetic_order": "none", "dimensions_of_bonding": 3, "is_polar": false, "nearest_neighbours_Å": {"Ga–Se": 2.42, "Ge–Se": 2.54, "Ag–Se": 2.62}, "neighbours": {"Ag1": "4 Se at 2.64 Å [AgSe₄ tetrahedron, angles 106 to 117°]", "Ag2": "4 Se at 2.62 Å [AgSe₄ tetrahedron]", "Ga": "4 Se at 2.42 Å [GaSe₄ tetrahedron]", "Ge": "4 Se at 2.54 Å [GeSe₄ tetrahedron]", "Se": "1 Ga at 2.42 Å, 1 Ge at 2.54 Å and 2 Ag at 2.62 and 2.64 Å"}, "lowest_mixture_of_other_formulas": [{"formula": "AgGaGeSe4", "space_group": "I-4", "share_of_atoms": 0.875, "formation_energy_eV_per_atom": -0.438, "structure_is_from": "our own calculations"}, {"formula": "Ag", "share_of_atoms": 0.125}], "energy_above_that_mixture_meV_per_atom": 104}, "structure": {"cell": {"a": 6.006, "c": 11.336}, "sites": [["Ag", "2a", 0, 0, 0], ["Ag", "2c", 0, 0.5, 0.25], ["Ga", "2b", 0, 0, 0.5], ["Ge", "2d", 0, 0.5, 0.75], ["Se", "8g", 0.2286, 0.2404, 0.6217]], "relaxed_in": "r²SCAN+rVV10", "before_relaxation": {"source": "a calculated one from the Alexandria database", "space_group": "I-4", "cell": {"a": 6.073, "c": 11.641}, "sites": [["Ag", "2a", 0, 0, 0], ["Ag", "2c", 0, 0.5, 0.25], ["Ga", "2b", 0, 0, 0.5], ["Ge", "2d", 0, 0.5, 0.75], ["Se", "8g", 0.2292, 0.241, 0.6218]]}}, "notes_on_the_results": {"notes": ["Through its 4 Se, each Ag shares corners with 4 Ag (Ag–Se–Ag 103°), 4 Ga and 4 Ge. Through its 4 Se, Ga shares corners with 8 Ag and 4 Ge. Through its 4 Se, Ge shares corners with 8 Ag and 4 Ga.", "The formation energy is relative to fcc Ag, α-Ga, diamond Ge and trigonal Se.", "No lower state came from starting with parallel spins. The first, coarse run had moments, which died in the relaxation."], "on_the_method": {"known_error": "On compounds with a large volume per atom in our tests, it missed measured formation enthalpies by 0.06 eV per atom and volumes by 1.7% on average. Its competing phases and elements may have used any of our builds. Put on one zero, their energies agreed within 0.13 meV per atom in nine of ten, but about one magnetic run in fifty ended in another state."}}, "run_times": {"relaxation_and_ground_state": ["The learned potential PET-MAD, first guess at the structure, which DFT may not use (8 atoms): 12 s on 4 vCPUs (AMD EPYC).", "r²SCAN+rVV10 single point, 5 runs (8 atoms): from 13 s (144 k-points, light settings) to 27 s (432 k-points) on 4 vCPUs (AMD EPYC), summing to 1.7 min.", "r²SCAN+rVV10 relaxation, 2 runs (8 atoms, 200 k-points, spin-polarised, 4 steps): 18 to 19 s each on 16 vCPUs (AMD EPYC).", "r²SCAN+rVV10 single point with band energies (8 atoms, 245 k-points, bands at 150 k-points): 14 s on 16 vCPUs (AMD EPYC).", "Together these used 21 vCPU-minutes."]}}